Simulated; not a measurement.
{"formula": "SrCuScSe2S", "space_group": "Cmcm", "property": "dielectric response", "method": {"name": "r²SCAN perturbation theory, at 0 K", "program": "dft", "known_error": "In our tests against measurements, in r²SCAN, electronic permittivities over 5, in transition metals' compounds, were typically 16% too high (12 crystals), and static ones under 20 in those compounds were 13% off (10, mostly measured at room temperature)."}, "notes": ["In our tests on crystals that have gaps under 1.5 eV and no Pb or Bi, the electronic permittivity was up to 40% off.", "Our six compounds of Cu had electronic permittivities 15 to 38% too high.", "The indices and the reflectance, at normal incidence, hold well below the gap and above the vibrations, and the polarisability is by Clausius and Mossotti's relation. A single permittivity is a mean over directions, and the single index and the reflectance follow from the mean electronic permittivity. The principal indices are listed lowest first, and the birefringence is their spread.", "Tensors have x along a and y in the plane of a and b, and a Born tensor is that of the atom at its site's listed position, with a row for each direction of the field.", "The listed frequencies are harmonic, at Γ and transverse, with each degenerate set given once. Stability away from Γ wasn't calculated.", "The remaining notes are on the crystal's structure and ground state.", "r²SCAN puts Cu's and Ag's filled d levels too high, so such a compound's gap is typically 0.6 to 1.1 eV too narrow, and can close."], "caution": "Some of these results are doubtful; see the notes after them.", "structure": {"cell": {"a": 3.935, "b": 13.292, "c": 9.914}, "sites": [["Sr", "4c", 0, 0.2606, 0.25], ["Cu", "4c", 0, 0.5253, 0.25], ["Sc", "4a", 0, 0, 0], ["Se", "8f", 0, 0.3635, 0.5564], ["S", "4c", 0, 0.9319, 0.25]], "relaxed_in": "r²SCAN", "starting_structure": "a calculated one from the Open Quantum Materials Database"}, "values": {"static_permittivity": 18.0, "electronic_permittivity": 7.57, "ionic_permittivity": 10.4, "refractive_index": 2.75, "principal_refractive_indices": [2.594, 2.814, 2.837], "birefringence": 0.243, "reflectance_below_the_gap": 0.218, "electronic_polarisability_Å3_per_formula_unit": 21.2, "static_permittivity_tensor": [[19.1, 0, 0], [0, 14.0, 0], [0, 0, 20.8]], "electronic_permittivity_tensor": [[8.05, 0, 0], [0, 6.73, 0], [0, 0, 7.92]], "born_charges_e": [{"site": "Sr", "mean": 2.84, "tensor": [[2.38, 0, 0], [0, 3.51, 0], [0, 0, 2.63]]}, {"site": "Cu", "mean": 0.31, "tensor": [[0.24, 0, 0], [0, 0.37, 0], [0, 0, 0.32]]}, {"site": "Sc", "mean": 3.94, "tensor": [[4.79, 0, 0], [0, 2.34, 0.29], [0, 0.15, 4.69]]}, {"site": "Se", "mean": -2.38, "tensor": [[-2.81, 0, 0], [0, -2.22, 0.19], [0, 0.36, -2.1]]}, {"site": "S", "mean": -2.34, "tensor": [[-1.8, 0, 0], [0, -1.78, 0], [0, 0, -3.44]]}], "infrared_active_frequencies_cm-1": [73, 83, 106, 108, 112, 122, 125, 168, 171, 177, 229, 233, 241, 258, 271, 272], "permittivity_that_each_adds": [0.04, 0.0, 0.59, 0.23, 0.23, 1.74, 0.98, 3.18, 0.01, 1.57, 0.0, 0.59, 0.52, 0.12, 0.34, 0.25], "other_optical_frequencies_cm-1": [71, 75, 79, 93, 94, 100, 110, 125, 134, 149, 165, 168, 192, 196, 262, 269, 272], "highest_polar_longitudinal_frequency_cm-1": 309}, "ground_state": {"method": "r²SCAN", "program": "dft", "energy_above_hull_meV_per_atom": 0, "magnetic_order": "none"}, "notes_on_the_results": {"notes": ["The k-mesh may be coarse for the vibrations. It wasn't refined further, since a small error in their forces would change the static permittivity by under 4%.", "The least direct gap is only 1.25 eV in r²SCAN, whose gaps are usually too narrow, so the electronic permittivity and the figures that grow with it may be too large. In our tests r²SCAN's ε∞ was 7% above measurement in GaAs, but 29% in Cu₂O, whose band edge has d states.", "Of the 10.4 that the ions add to the mean permittivity, 3.18 comes from the vibration at 168 cm⁻¹ (kinetic energy 73% Sc and 25% Se), 1.74 from that at 122 cm⁻¹ (61% Sr and 36% Se) and 1.57 from that at 177 cm⁻¹ (43% Se, 36% Cu and 18% Sc). The lowest vibration that adds 0.1 or more is at 106 cm⁻¹ (48% Sr and 40% Se), and adds 0.59. The polar vibrations' mean frequency, weighted by what each adds and taken over inverse squares, is 149 cm⁻¹.", "The lowest optical vibration's kinetic energy is 50% Cu, 36% Sr and 11% S, and the highest one's 95% S.", "The structure's symmetry forbids piezoelectricity."]}, "run_times": {"this_property": ["r²SCAN DFPT Γ-point phonons, permittivity and Born charges with their ground state (12 atoms, 96 k-points, further k-points of its own for the field's response): 53 s on 16 vCPUs (AMD EPYC)."]}}